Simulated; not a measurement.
{"formula": "K6MgO4", "space_group": "P6_3mc", "property": "quasiparticle band gap", "method": {"name": "G₀W₀ from r²SCAN, without phonons or spin–orbit coupling", "program": "dft", "known_error": "In our tests on 25 oxides such as SnO₂, CaO and LaAlO₃, G₀W₀ from r²SCAN missed 12 measured band gaps by 0.4 eV on average, either way, and lay 0.3 above 13 edges of absorption."}, "notes": ["Excitons absorb light below this gap: by some tens of meV in a covalent semiconductor, by up to several tenths of an eV in an oxide, and by 1 to 4 eV where molecular ions or separate groups, such as NO₂⁻ or VO₄³⁻, hold them.", "The DFT code gives the quasiparticle levels, and our own scripts extrapolate them in plane waves and k-points and interpolate them onto a denser mesh of k-points.", "Coordinates of k are in the reciprocal axes of the conventional cell."], "caution": "Some of these results are doubtful; see the notes after them.", "values": {"band_gap_eV": 3.99, "gap_type": "direct, or nearly so", "valence_top_at": "Γ", "conduction_bottom_at": "Γ", "least_direct_gap_eV": 3.99, "numerical_error_eV": 0.09, "quasiparticle_weight_at_valence_top": 0.74, "quasiparticle_weight_at_conduction_bottom": 0.84, "gap_between_the_same_states_in_r²SCAN_eV": 2.24, "gap_between_the_same_states_with_bare_exchange_eV": 10.7}, "structure": {"cell": {"a": 8.451, "c": 6.571}, "sites": [["K", "6c", 0.1444, 0.8556, 0], ["K", "6c", 0.4645, 0.5355, 0.322], ["Mg", "2b", "1/3", "2/3", 0.717], ["O", "2b", "1/3", "2/3", 0.0219], ["O", "6c", 0.2016, 0.7984, 0.6172]], "relaxed_in": "r²SCAN", "starting_structure": "a calculated one from the Materials Project"}, "ground_state": {"method": "r²SCAN", "program": "dft", "energy_above_hull_meV_per_atom": 0, "band_gap_eV": 2.24, "magnetic_order": "none"}, "notes_on_the_results": {"notes": ["Other k-points, in another valley or along a flat band, lie so near an edge in energy that whether the gap is direct is too close to tell. Taken at face value, the valence band is 0.04 eV lower at a point near k = (0, 0, 0.29) than at Γ.", "On 12 k-points, with the screening and the empty bands cut off at 100 eV, G₀W₀'s gap is an unconverged 3.41 eV. Extrapolating the mesh, from 8 and 12 points, changes that by +0.02 eV. Extrapolating the basis, by runs with harder PAW files and cutoffs of up to 260 eV on a coarser mesh, and by a remainder that is fitted to higher cutoffs in small cells, changes it by +0.57 eV. The numerical error is about ±0.09 eV, mostly from the basis."]}, "run_times": {"this_property": ["G₀W₀@r²SCAN quasiparticle energies with their ground state, 5 runs (22 atoms): from 25 s (2 k-points, 1,011 bands, 100 eV screening cutoff) to 2.7 min (12 k-points, 1,011 bands, 100 eV screening cutoff) on 4 vCPUs (Intel Xeon), summing to 7.3 min.", "G₀W₀@r²SCAN quasiparticle energies with their ground state (22 atoms, 2 k-points, 3,957 bands, 260 eV screening cutoff): 5.6 min on 16 vCPUs (Intel Xeon).", "r²SCAN single point with band energies (22 atoms, 36 k-points, bands at 2 k-points): 19 s on 4 vCPUs (Intel Xeon).", "Together these used 2.0 vCPU-hours."]}}